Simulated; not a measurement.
{"material": "amorphous Sn₅₈Zn₄₂ oxide", "nominal_atomic_percent": {"O": 61.24, "Sn": 22.48, "Zn": 16.28}, "how_its_cells_were_made": "The learned potential PET-MAD-S 1.6 cooled 6 melts of about 98 atoms (starting temperature 3200 to 3500 K) at 70 to 220 K/ps, with its pressure corrected to DFT's, to 45% of their starting temperature, and then to 300 K in a few ps. VASP, in r²SCAN+rVV10 without spin, then relaxed each glass's atoms and volume at 0 K. Springs kept the hot anions from pairing. So fast a quench leaves more disorder than a real glass has, and the composition may really crystallise or unmix.", "cell": "Number 2 of 6. One cell's values scatter about the glass's.", "atoms_in_the_cell": {"O": 60, "Sn": 22, "Zn": 16}, "structure": {"method": "A learned potential's quench, last relaxed in r²SCAN+rVV10 by our DFT code.", "cubic_cell_side_angstrom": 10.672, "positions_angstrom": {"O": [[10.65, 2.98, 7.37], [10.04, 10.42, 3.5], [5.06, 1.0, 4.12], [3.17, 9.93, 8.69], [5.2, 8.72, 6.78], [9.8, 5.24, 9.13], [2.13, 5.62, 2.15], [10.06, 2.43, 9.63], [8.93, 8.03, 3.58], [3.8, 3.35, 3.57], [3.48, 1.09, 0.69], [6.44, 6.28, 6.42], [3.75, 9.74, 2.54], [7.72, 2.49, 8.56], [9.69, 3.07, 4.79], [4.42, 6.73, 8.87], [0.35, 0.07, 8.25], [7.18, 9.82, 5.13], [2.67, 10.67, 5.97], [0.98, 5.71, 4.62], [9.3, 5.36, 3.24], [2.0, 3.32, 5.39], [8.4, 3.9, 1.01], [4.59, 7.54, 0.89], [2.31, 8.43, 10.66], [10.12, 6.59, 0.86], [9.03, 8.96, 0.41], [8.34, 10.35, 8.72], [8.58, 8.34, 6.73], [6.84, 2.92, 5.98], [6.89, 4.62, 3.64], [0.24, 7.94, 8.55], [4.14, 2.19, 6.54], [5.93, 2.29, 1.54], [3.39, 7.19, 4.06], [1.47, 3.04, 0.3], [6.08, 0.56, 7.06], [6.25, 9.94, 1.55], [5.31, 2.16, 9.65], [9.2, 5.49, 6.31], [8.94, 0.69, 6.12], [0.35, 8.88, 5.7], [7.15, 6.58, 1.31], [7.77, 1.72, 3.38], [1.83, 1.11, 3.54], [10.36, 2.62, 2.4], [0.53, 10.6, 0.55], [7.84, 7.02, 9.05], [1.47, 5.04, 7.3], [4.38, 4.36, 0.95], [6.02, 9.35, 9.38], [3.9, 5.29, 5.66], [2.61, 3.0, 8.72], [6.0, 7.4, 3.89], [1.91, 5.55, 9.76], [8.27, 1.18, 0.42], [6.75, 4.79, 9.96], [1.12, 8.24, 2.76], [5.0, 4.28, 7.93], [2.58, 7.8, 6.73]], "Sn": [[1.53, 9.48, 7.22], [9.2, 9.44, 5.02], [3.23, 3.94, 7.02], [9.44, 1.45, 7.93], [7.1, 2.78, 10.56], [4.81, 7.15, 5.57], [0.14, 4.3, 5.84], [5.88, 2.5, 7.71], [8.48, 5.79, 10.67], [7.0, 9.41, 7.38], [2.8, 5.06, 3.94], [0.77, 3.95, 9.14], [3.21, 1.7, 4.79], [10.55, 1.76, 0.71], [9.37, 6.81, 7.79], [7.48, 10.06, 10.65], [3.5, 2.95, 10.56], [7.68, 6.55, 3.22], [4.91, 0.66, 2.09], [4.21, 8.45, 9.77], [8.64, 3.47, 3.04], [7.01, 1.14, 5.06]], "Zn": [[2.47, 6.55, 8.19], [0.28, 6.03, 2.54], [6.14, 5.89, 8.31], [4.24, 10.49, 7.04], [0.87, 7.03, 10.36], [5.38, 5.85, 0.34], [10.0, 8.95, 2.09], [7.32, 4.75, 5.72], [5.25, 8.45, 2.51], [1.55, 7.65, 4.79], [2.74, 7.47, 1.79], [2.3, 10.45, 10.52], [5.4, 3.8, 2.62], [10.2, 9.54, 9.62], [10.61, 1.5, 4.03], [1.84, 9.97, 3.07]]}}, "density": {"method": "The volume that VASP's r²SCAN+rVV10 gave after the learned potential's quench.", "known_error": "It was 4% from the measured density (root mean square) in 45 oxide glasses and dense films.", "g_per_cm3": 6.31}, "thermal_conductivity": {"method": "Calculated by the harmonic theory of Allen and Feldman, in r²SCAN+rVV10 without spin, by our plane-wave PAW DFT code. That relaxed the cell's atoms again at its volume, to 0.003 eV/Å, and found its force constants by perturbation theory, at 500 eV and Γ. They were interpolated to 4×4×4 wavevectors, with the long-ranged forces of the Born charges. A mode's diffusivity sums its couplings to the others by the heat flux, and we gave that sum's delta function a Gaussian's standard deviation of 1 meV, which is four spacings of the lower half of the modes. The modes have Bose–Einstein statistics, and the structure is frozen at every temperature. Anharmonicity, the long free paths of sound waves, any electrons' heat and a film's interfaces are left out.", "known_error": "It usually reads low, and it failed its check on films. For about 55 bulk oxide glasses at room temperature, it gave a median 0.8 of the measured value, and 0.65 to 1.1 for eight in ten. About a quarter of those were measured as diffusivities, which we multiplied by our own heat capacities. For 19 oxide and nitride films the median was 0.8 too, but that range was 0.5 to 1.6, and it predicted the changes between one laboratory's films no better than assuming none. In–Zn and In–Ga–Zn oxides read 0.45 to 0.75, and no oxide of Hf or Zr could be checked. Other temperatures are nearly unchecked, and the cold values can be much lower still, as Si₃N₄'s was at 100 K.", "at_300_k_w_per_m_k": 0.809, "along_x_y_and_z_at_300_k_w_per_m_k": [0.841, 0.828, 0.756], "by_temperature_w_per_m_k": {"100 K": 0.447, "150 K": 0.59, "200 K": 0.69, "250 K": 0.76, "300 K": 0.809, "400 K": 0.869, "500 K": 0.902, "600 K": 0.921}}, "dielectric_response": {"method": "Perturbation theory in r²SCAN+rVV10 by our DFT code, on a shifted 2×2×2 mesh, with the ions' part from the harmonic modes at Γ. One soft mode can dominate that part in a cell.", "known_error": "These weren't themselves checked against measurements. In 356 oxide cells both constants were a median 2% above those of a method in VASP, whose static constant erred by about 25% against measured oxides. That one was 1.6 to 1.8 times too high for five of nine films with much La or Zr, and only 0.4 to 0.6 of the four highest measured constants, those of Nb₂O₅, SrTa₂O₆, LaLuO₃ and a bismuth borate.", "electronic_dielectric_constant": 4.38, "static_dielectric_constant": 15.9, "mean_born_charges_e": {"O": -2.06, "Sn": 4.04, "Zn": 2.19}}, "notes_on_the_results": {"remarks": ["1 of the 6 melts showed Bragg peaks at first, and ended amorphous only when cooled again, faster."]}, "run_times": ["r²SCAN+rVV10 relaxation, perturbation theory with a field and Allen–Feldman sums in our DFT code (98 atoms): 587 s on 16 vCPUs (AMD EPYC)."]}